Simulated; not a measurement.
{"formula": "Cs2SnO12H6", "space_group": "P-3", "property": "Mössbauer parameters", "of": {"nucleus": "119Sn"}, "method": {"name": "r²SCAN+rVV10", "program": "dft", "known_error": "In our tests its isomer shifts missed 27 measured ones by 0.12 mm/s on average, and its splittings were typically a quarter off, and too large for tin(II)."}, "notes": ["The parameters are for atoms at rest. Velocities are for the γ ray of 23.87 keV. The splitting has the sign of eQVzz, for the excited level's tabulated quadrupole moment Q of −132 mb (Stone, IAEA, INDC(NDS)-0833, 2021).", "The isomer shift is against CaSnO₃ or SnO₂, from the density at the nucleus by a straight line that is fitted to the measured shifts of 27 sites. How well it ranks similar crystals hasn't been tested.", "Spin–orbit coupling is left out, which can move the gradients at and beside Sn. In our tests it moved some heavy elements' by next to nothing, and Bi's in Bi₂Se₃ by over half.", "The remaining notes are on the crystal's structure and ground state.", "The gap in r²SCAN+rVV10 is typically 20 to 30% too narrow, by our tests."], "values": {"sites": {"Sn": {"isomer_shift_mm_per_s": 0.52, "quadrupole_splitting_mm_per_s": 0.06, "Vzz_1e21_V_per_m2": -0.68, "asymmetry": 0, "Vzz_axis": "along c"}}}, "structure": {"cell": {"a": 7.494, "c": 5.057}, "sites": [["Cs", "2d", "1/3", "2/3", 0.1147], ["Sn", "1a", 0, 0, 0], ["O", "6g", 0.0708, 0.26, 0.7722], ["O", "6g", 0.0775, 0.7158, 0.682], ["H", "6g", 0.0308, 0.7312, 0.5019]], "relaxed_in": "r²SCAN+rVV10", "starting_structure": "a measured one from the Crystallography Open Database"}, "ground_state": {"method": "r²SCAN+rVV10", "program": "dft", "energy_above_hull_meV_per_atom": 221, "magnetic_order": "none"}, "notes_on_the_results": {"notes": ["By Löwdin's projections, Sn's valence shell holds 0.89 s and 1.38 p electrons, of which the p orbital along the axis of Vzz holds 0.48 electrons, and the two across it 0.45 each on average. These counts move charge from anions to cations, so they compare only between sites with like neighbours, and to about 0.03 electron. In our tests an imbalance of under 0.2 electron followed the gradient poorly. In a few test crystals an s electron was worth about +3.6 mm/s of shift, and a p electron −0.4."]}, "run_times": {"this_property": ["r²SCAN+rVV10 single point with electric field gradients (21 atoms, 162 k-points): 8 s on 16 vCPUs (AMD EPYC).", "r²SCAN+rVV10 single point (21 atoms, 162 k-points): 12 s on 16 vCPUs (Intel Xeon).", "Together these used 5.3 vCPU-minutes."]}}